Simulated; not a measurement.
{"series": "A film of a polar (Pca2₁) fluorite-type crystal (001), 8 cation planes thick, at the polar bulk's lattice, between N-ended HfN(111) electrodes", "what_changes": "the film", "about": "These values are gathered from the members' own records, and the series may have further members that aren't given here. A pair of members is compared in the methods that have both. The methods disagree on it if two put it in opposite orders, each by more than any stated margin, and it's otherwise too close to tell if one is within that margin. Signs are counted likewise. A percentage is null where the mean size is within the margin. Agreement between methods doesn't show that they're right.", "quantities": [{"quantity": "the electron barrier at the top electrode, with the polarisation pointing towards it, with HSE06's band edges, in eV", "methods_and_checks": ["Each is a shorted, periodic stack at 0 K, relaxed in r²SCAN+rVV10 in VASP from one domain, with interfaces that the learned potential PET-MAD proposed. The other methods are single points on that structure. The electrodes are strained onto the film, by amounts and in cells that can differ between members. An alloy is one ordered arrangement. A stack with an electrode of pure Fe, Co or Ni has collinear spin, and any other has no spin, even if it's magnetic. A barrier is the distance from the Fermi level to the film's band edge, extrapolated to its outermost cations along the straight line of the electrostatic potential at its middle's atoms, whose slope is the field. In a polar (001) fluorite that line is fitted with a tail from each face, which falls to 31% a plane, so its field is the one that the middle would have without the faces' distortions. The values with HSE06's edges are r²SCAN+rVV10's, moved by HSE06's shift of the edge in the film's bulk, so for one bulk their changes are r²SCAN+rVV10's own. These ideal interfaces miss our marks against measured ones, which are rough, oxidised and full of defects. Our 52 barriers with HSE06's edges are a mean of 0.6 eV (28%) off, counting three that we couldn't calculate as wholly wrong, and their changes between electrodes 0.47 eV (94%), with 71% of signs right. In GaN the Fermi level always came out too near the valence band, by up to 1.2 eV. In our own tests, HSE06 in the whole stack differed from its edges alone by a mean of 0.15 eV, and by up to 0.7 (25%). An electrode twice as thick moved two stacks' barriers by up to 0.07 eV (3%), and Quantum ESPRESSO matched VASP's PBEsol barriers to a mean of 0.01 eV (under 1%). Faces of nearly the same energy can have very different barriers, and the search can miss a lower one. Between HfO₂, Hf₀.₅Zr₀.₅O₂ and ZrO₂ on one electrode, beyond the usual shift between those films, 30% of the barriers differed by over 0.25 eV (14% of their mean), and the worst by 2.5 eV, which can reverse the change on switching. So such a difference may come from the face that was found, and not from the film or electrode."], "members": [{"member": "HfO₂", "note": "Its cell has 79 Å², with an electrode strained by up to 6%. The film is reconstructed at both faces, which can move a barrier by several tenths of an eV. It has doubts on a distorted electrode.", "HSE06's edges on r²SCAN+rVV10's line-up": 3.02}, {"member": "Hf₀.₅Zr₀.₅O₂", "note": "Its cell has 79 Å², with an electrode strained by up to 5%. The film is reconstructed at the face that the polarisation points towards, which can move a barrier by several tenths of an eV. It has doubts on a distorted electrode and spin.", "HSE06's edges on r²SCAN+rVV10's line-up": 0.98}, {"member": "ZrO₂", "note": "Its cell has 80 Å², with an electrode strained by up to 5%. The film is reconstructed at the face that the polarisation points towards, which can move a barrier by several tenths of an eV. It has doubts on a distorted electrode and the k-mesh.", "HSE06's edges on r²SCAN+rVV10's line-up": 2.46}]}, {"quantity": "the electron barrier at the top electrode, with the polarisation pointing towards it, in eV", "methods_and_checks": ["Each is a shorted, periodic stack at 0 K, relaxed in r²SCAN+rVV10 in VASP from one domain, with interfaces that the learned potential PET-MAD proposed. The other methods are single points on that structure. The electrodes are strained onto the film, by amounts and in cells that can differ between members. An alloy is one ordered arrangement. A stack with an electrode of pure Fe, Co or Ni has collinear spin, and any other has no spin, even if it's magnetic. A barrier is the distance from the Fermi level to the film's band edge, extrapolated to its outermost cations along the straight line of the electrostatic potential at its middle's atoms, whose slope is the field. In a polar (001) fluorite that line is fitted with a tail from each face, which falls to 31% a plane, so its field is the one that the middle would have without the faces' distortions. These ideal interfaces miss our marks against measured ones, which are rough, oxidised and full of defects. Our 52 barriers with HSE06's edges are a mean of 0.6 eV (28%) off, counting three that we couldn't calculate as wholly wrong, and their changes between electrodes 0.47 eV (94%), with 71% of signs right. In GaN the Fermi level always came out too near the valence band, by up to 1.2 eV. In our own tests, HSE06 in the whole stack differed from its edges alone by a mean of 0.15 eV, and by up to 0.7 (25%). An electrode twice as thick moved two stacks' barriers by up to 0.07 eV (3%), and Quantum ESPRESSO matched VASP's PBEsol barriers to a mean of 0.01 eV (under 1%). Faces of nearly the same energy can have very different barriers, and the search can miss a lower one. Between HfO₂, Hf₀.₅Zr₀.₅O₂ and ZrO₂ on one electrode, beyond the usual shift between those films, 30% of the barriers differed by over 0.25 eV (14% of their mean), and the worst by 2.5 eV, which can reverse the change on switching. So such a difference may come from the face that was found, and not from the film or electrode."], "members": [{"member": "HfO₂", "note": "Its cell has 79 Å², with an electrode strained by up to 6%. The film is reconstructed at both faces, which can move a barrier by several tenths of an eV. It has doubts on a distorted electrode.", "r²SCAN+rVV10": 2.6, "PBEsol": 2.41, "LDA": 2.35, "RPBE": 2.49, "TASK": 2.98}, {"member": "Hf₀.₅Zr₀.₅O₂", "note": "Its cell has 79 Å², with an electrode strained by up to 5%. The film is reconstructed at the face that the polarisation points towards, which can move a barrier by several tenths of an eV. It has doubts on a distorted electrode and spin.", "r²SCAN+rVV10": 0.55, "PBEsol": 0.48, "LDA": 0.48, "RPBE": 0.5, "TASK": 0.6}, {"member": "ZrO₂", "note": "Its cell has 80 Å², with an electrode strained by up to 5%. The film is reconstructed at the face that the polarisation points towards, which can move a barrier by several tenths of an eV. It has doubts on a distorted electrode and the k-mesh.", "r²SCAN+rVV10": 2.05, "PBEsol": 1.88, "LDA": 1.87, "RPBE": 1.88, "TASK": 2.27}], "agreement": {"margin": 0.05, "all methods": {"on_each_member's_sign": {"agree": 3, "disagree": 0}, "on_each_pair's_order": {"agree": 3, "disagree": 0}}, "PBEsol against r²SCAN+rVV10": {"on_each_member's_sign": {"agree": 3, "disagree": 0}, "on_each_pair's_order": {"agree": 3, "disagree": 0}, "mean_difference": -0.143, "mean_absolute_difference_as_percent_of_the_mean_size": 8.3, "mean_absolute_difference_in_changes_between_members_as_percent_of_their_mean_size": 5.9}, "LDA against r²SCAN+rVV10": {"on_each_member's_sign": {"agree": 3, "disagree": 0}, "on_each_pair's_order": {"agree": 3, "disagree": 0}, "mean_difference": -0.167, "mean_absolute_difference_as_percent_of_the_mean_size": 9.6, "mean_absolute_difference_in_changes_between_members_as_percent_of_their_mean_size": 8.8}, "RPBE against r²SCAN+rVV10": {"on_each_member's_sign": {"agree": 3, "disagree": 0}, "on_each_pair's_order": {"agree": 3, "disagree": 0}, "mean_difference": -0.11, "mean_absolute_difference_as_percent_of_the_mean_size": 6.3, "mean_absolute_difference_in_changes_between_members_as_percent_of_their_mean_size": 5.9}, "TASK against r²SCAN+rVV10": {"on_each_member's_sign": {"agree": 3, "disagree": 0}, "on_each_pair's_order": {"agree": 3, "disagree": 0}, "mean_difference": 0.217, "mean_absolute_difference_as_percent_of_the_mean_size": 12.5, "mean_absolute_difference_in_changes_between_members_as_percent_of_their_mean_size": 16.1}}}, {"quantity": "the electron barrier at the top electrode, with the polarisation pointing away from it, with HSE06's band edges, in eV", "methods_and_checks": ["Each is a shorted, periodic stack at 0 K, relaxed in r²SCAN+rVV10 in VASP from one domain, with interfaces that the learned potential PET-MAD proposed. The other methods are single points on that structure. The electrodes are strained onto the film, by amounts and in cells that can differ between members. An alloy is one ordered arrangement. A stack with an electrode of pure Fe, Co or Ni has collinear spin, and any other has no spin, even if it's magnetic. A barrier is the distance from the Fermi level to the film's band edge, extrapolated to its outermost cations along the straight line of the electrostatic potential at its middle's atoms, whose slope is the field. In a polar (001) fluorite that line is fitted with a tail from each face, which falls to 31% a plane, so its field is the one that the middle would have without the faces' distortions. The values with HSE06's edges are r²SCAN+rVV10's, moved by HSE06's shift of the edge in the film's bulk, so for one bulk their changes are r²SCAN+rVV10's own. These ideal interfaces miss our marks against measured ones, which are rough, oxidised and full of defects. Our 52 barriers with HSE06's edges are a mean of 0.6 eV (28%) off, counting three that we couldn't calculate as wholly wrong, and their changes between electrodes 0.47 eV (94%), with 71% of signs right. In GaN the Fermi level always came out too near the valence band, by up to 1.2 eV. In our own tests, HSE06 in the whole stack differed from its edges alone by a mean of 0.15 eV, and by up to 0.7 (25%). An electrode twice as thick moved two stacks' barriers by up to 0.07 eV (3%), and Quantum ESPRESSO matched VASP's PBEsol barriers to a mean of 0.01 eV (under 1%). Faces of nearly the same energy can have very different barriers, and the search can miss a lower one. Between HfO₂, Hf₀.₅Zr₀.₅O₂ and ZrO₂ on one electrode, beyond the usual shift between those films, 30% of the barriers differed by over 0.25 eV (14% of their mean), and the worst by 2.5 eV, which can reverse the change on switching. So such a difference may come from the face that was found, and not from the film or electrode."], "members": [{"member": "HfO₂", "note": "Its cell has 79 Å², with an electrode strained by up to 6%. The film is reconstructed at both faces, which can move a barrier by several tenths of an eV. It has doubts on a distorted electrode.", "HSE06's edges on r²SCAN+rVV10's line-up": 2.74}, {"member": "Hf₀.₅Zr₀.₅O₂", "note": "Its cell has 79 Å², with an electrode strained by up to 5%. The film is reconstructed at the face that the polarisation points towards, which can move a barrier by several tenths of an eV. It has doubts on a distorted electrode and spin.", "HSE06's edges on r²SCAN+rVV10's line-up": 1.72}, {"member": "ZrO₂", "note": "Its cell has 80 Å², with an electrode strained by up to 5%. The film is reconstructed at the face that the polarisation points towards, which can move a barrier by several tenths of an eV. It has doubts on a distorted electrode and the k-mesh.", "HSE06's edges on r²SCAN+rVV10's line-up": 2.4}]}, {"quantity": "the electron barrier at the top electrode, with the polarisation pointing away from it, in eV", "methods_and_checks": ["Each is a shorted, periodic stack at 0 K, relaxed in r²SCAN+rVV10 in VASP from one domain, with interfaces that the learned potential PET-MAD proposed. The other methods are single points on that structure. The electrodes are strained onto the film, by amounts and in cells that can differ between members. An alloy is one ordered arrangement. A stack with an electrode of pure Fe, Co or Ni has collinear spin, and any other has no spin, even if it's magnetic. A barrier is the distance from the Fermi level to the film's band edge, extrapolated to its outermost cations along the straight line of the electrostatic potential at its middle's atoms, whose slope is the field. In a polar (001) fluorite that line is fitted with a tail from each face, which falls to 31% a plane, so its field is the one that the middle would have without the faces' distortions. These ideal interfaces miss our marks against measured ones, which are rough, oxidised and full of defects. Our 52 barriers with HSE06's edges are a mean of 0.6 eV (28%) off, counting three that we couldn't calculate as wholly wrong, and their changes between electrodes 0.47 eV (94%), with 71% of signs right. In GaN the Fermi level always came out too near the valence band, by up to 1.2 eV. In our own tests, HSE06 in the whole stack differed from its edges alone by a mean of 0.15 eV, and by up to 0.7 (25%). An electrode twice as thick moved two stacks' barriers by up to 0.07 eV (3%), and Quantum ESPRESSO matched VASP's PBEsol barriers to a mean of 0.01 eV (under 1%). Faces of nearly the same energy can have very different barriers, and the search can miss a lower one. Between HfO₂, Hf₀.₅Zr₀.₅O₂ and ZrO₂ on one electrode, beyond the usual shift between those films, 30% of the barriers differed by over 0.25 eV (14% of their mean), and the worst by 2.5 eV, which can reverse the change on switching. So such a difference may come from the face that was found, and not from the film or electrode."], "members": [{"member": "HfO₂", "note": "Its cell has 79 Å², with an electrode strained by up to 6%. The film is reconstructed at both faces, which can move a barrier by several tenths of an eV. It has doubts on a distorted electrode.", "r²SCAN+rVV10": 2.31, "PBEsol": 2.09, "LDA": 2.05, "RPBE": 2.19, "TASK": 2.73}, {"member": "Hf₀.₅Zr₀.₅O₂", "note": "Its cell has 79 Å², with an electrode strained by up to 5%. The film is reconstructed at the face that the polarisation points towards, which can move a barrier by several tenths of an eV. It has doubts on a distorted electrode and spin.", "r²SCAN+rVV10": 1.3, "PBEsol": 1.12, "LDA": 1.08, "RPBE": 1.13, "TASK": 1.52}, {"member": "ZrO₂", "note": "Its cell has 80 Å², with an electrode strained by up to 5%. The film is reconstructed at the face that the polarisation points towards, which can move a barrier by several tenths of an eV. It has doubts on a distorted electrode and the k-mesh.", "r²SCAN+rVV10": 1.99, "PBEsol": 1.73, "LDA": 1.68, "RPBE": 1.72, "TASK": 2.32}], "agreement": {"margin": 0.05, "all methods": {"on_each_member's_sign": {"agree": 3, "disagree": 0}, "on_each_pair's_order": {"agree": 3, "disagree": 0}}, "PBEsol against r²SCAN+rVV10": {"on_each_member's_sign": {"agree": 3, "disagree": 0}, "on_each_pair's_order": {"agree": 3, "disagree": 0}, "mean_difference": -0.22, "mean_absolute_difference_as_percent_of_the_mean_size": 11.8, "mean_absolute_difference_in_changes_between_members_as_percent_of_their_mean_size": 7.9}, "LDA against r²SCAN+rVV10": {"on_each_member's_sign": {"agree": 3, "disagree": 0}, "on_each_pair's_order": {"agree": 3, "disagree": 0}, "mean_difference": -0.263, "mean_absolute_difference_as_percent_of_the_mean_size": 14.1, "mean_absolute_difference_in_changes_between_members_as_percent_of_their_mean_size": 8.9}, "RPBE against r²SCAN+rVV10": {"on_each_member's_sign": {"agree": 3, "disagree": 0}, "on_each_pair's_order": {"agree": 3, "disagree": 0}, "mean_difference": -0.187, "mean_absolute_difference_as_percent_of_the_mean_size": 10.0, "mean_absolute_difference_in_changes_between_members_as_percent_of_their_mean_size": 14.9}, "TASK against r²SCAN+rVV10": {"on_each_member's_sign": {"agree": 3, "disagree": 0}, "on_each_pair's_order": {"agree": 3, "disagree": 0}, "mean_difference": 0.323, "mean_absolute_difference_as_percent_of_the_mean_size": 17.3, "mean_absolute_difference_in_changes_between_members_as_percent_of_their_mean_size": 19.8}}}, {"quantity": "the upward polarisation in the film's middle, as a share of the bulk's at the same strain, after relaxing from the upward state", "methods_and_checks": ["Each is a shorted, periodic stack at 0 K, relaxed in r²SCAN+rVV10 in VASP from one domain, with interfaces that the learned potential PET-MAD proposed. The other methods are single points on that structure. The electrodes are strained onto the film, by amounts and in cells that can differ between members. An alloy is one ordered arrangement. A stack with an electrode of pure Fe, Co or Ni has collinear spin, and any other has no spin, even if it's magnetic. The barriers' changes on switching also miss our mark. Eight are a mean of 0.7 eV (130%) from measured ones, which is worse than guessing no change. SrRuO₃'s screening length on BaTiO₃ is 2.1 and 3.4 times two measured ones. An electrode twice as thick moved two stacks' changes by 0.05 eV (14 and 10%). Faces of nearly the same energy can have very different barriers, and the search can miss a lower one. Between HfO₂, Hf₀.₅Zr₀.₅O₂ and ZrO₂ on one electrode, beyond the usual shift between those films, 30% of the barriers differed by over 0.25 eV (14% of their mean), and the worst by 2.5 eV, which can reverse the change on switching. So such a difference may come from the face that was found, and not from the film or electrode."], "members": [{"member": "HfO₂", "note": "Its cell has 79 Å², with an electrode strained by up to 6%. The film is reconstructed at both faces, which can move a barrier by several tenths of an eV. It has doubts on a distorted electrode.", "r²SCAN+rVV10": 1.06}, {"member": "Hf₀.₅Zr₀.₅O₂", "note": "Its cell has 79 Å², with an electrode strained by up to 5%. The film is reconstructed at the face that the polarisation points towards, which can move a barrier by several tenths of an eV. It has doubts on a distorted electrode and spin.", "r²SCAN+rVV10": 0.89}, {"member": "ZrO₂", "note": "Its cell has 80 Å², with an electrode strained by up to 5%. The film is reconstructed at the face that the polarisation points towards, which can move a barrier by several tenths of an eV. It has doubts on a distorted electrode and the k-mesh.", "r²SCAN+rVV10": 1.05}]}, {"quantity": "the top electrode's electron barrier with the polarisation pointing away from it, less that with it pointing towards it, in eV", "methods_and_checks": ["Each is a shorted, periodic stack at 0 K, relaxed in r²SCAN+rVV10 in VASP from one domain, with interfaces that the learned potential PET-MAD proposed. The other methods are single points on that structure. The electrodes are strained onto the film, by amounts and in cells that can differ between members. An alloy is one ordered arrangement. A stack with an electrode of pure Fe, Co or Ni has collinear spin, and any other has no spin, even if it's magnetic. A barrier is the distance from the Fermi level to the film's band edge, extrapolated to its outermost cations along the straight line of the electrostatic potential at its middle's atoms, whose slope is the field. In a polar (001) fluorite that line is fitted with a tail from each face, which falls to 31% a plane, so its field is the one that the middle would have without the faces' distortions. A cubic electrode on a perovskite starts from one registry in both polarities, and otherwise each polarity has its own lowest interfaces. A change in their bonding can outweigh the imperfect screening, and reverse the sign. The barriers' changes on switching also miss our mark. Eight are a mean of 0.7 eV (130%) from measured ones, which is worse than guessing no change. SrRuO₃'s screening length on BaTiO₃ is 2.1 and 3.4 times two measured ones. An electrode twice as thick moved two stacks' changes by 0.05 eV (14 and 10%). Faces of nearly the same energy can have very different barriers, and the search can miss a lower one. Between HfO₂, Hf₀.₅Zr₀.₅O₂ and ZrO₂ on one electrode, beyond the usual shift between those films, 30% of the barriers differed by over 0.25 eV (14% of their mean), and the worst by 2.5 eV, which can reverse the change on switching. So such a difference may come from the face that was found, and not from the film or electrode."], "members": [{"member": "HfO₂", "note": "Its cell has 79 Å², with an electrode strained by up to 6%. The film is reconstructed at both faces, which can move a barrier by several tenths of an eV. It has doubts on a distorted electrode.", "r²SCAN+rVV10": -0.29, "PBEsol": -0.31, "LDA": -0.29, "RPBE": -0.3}, {"member": "Hf₀.₅Zr₀.₅O₂", "note": "Its cell has 79 Å², with an electrode strained by up to 5%. The film is reconstructed at the face that the polarisation points towards, which can move a barrier by several tenths of an eV. It has doubts on a distorted electrode and spin.", "r²SCAN+rVV10": 0.75, "PBEsol": 0.64, "LDA": 0.6, "RPBE": 0.63, "TASK": 0.92}, {"member": "ZrO₂", "note": "Its cell has 80 Å², with an electrode strained by up to 5%. The film is reconstructed at the face that the polarisation points towards, which can move a barrier by several tenths of an eV. It has doubts on a distorted electrode and the k-mesh."}]}, {"quantity": "the top electrode's effective screening length, in Å", "methods_and_checks": ["Each is a shorted, periodic stack at 0 K, relaxed in r²SCAN+rVV10 in VASP from one domain, with interfaces that the learned potential PET-MAD proposed. The other methods are single points on that structure. The electrodes are strained onto the film, by amounts and in cells that can differ between members. An alloy is one ordered arrangement. A stack with an electrode of pure Fe, Co or Ni has collinear spin, and any other has no spin, even if it's magnetic. A barrier is the distance from the Fermi level to the film's band edge, extrapolated to its outermost cations along the straight line of the electrostatic potential at its middle's atoms, whose slope is the field. In a polar (001) fluorite that line is fitted with a tail from each face, which falls to 31% a plane, so its field is the one that the middle would have without the faces' distortions. The effective screening length is ε₀ times the barrier's change on switching, over the displacement field's. A cubic electrode on a perovskite starts from one registry in both polarities, and otherwise each polarity has its own lowest interfaces. A change in their bonding can outweigh the imperfect screening, and reverse the sign. The barriers' changes on switching also miss our mark. Eight are a mean of 0.7 eV (130%) from measured ones, which is worse than guessing no change. SrRuO₃'s screening length on BaTiO₃ is 2.1 and 3.4 times two measured ones. An electrode twice as thick moved two stacks' changes by 0.05 eV (14 and 10%). Faces of nearly the same energy can have very different barriers, and the search can miss a lower one. Between HfO₂, Hf₀.₅Zr₀.₅O₂ and ZrO₂ on one electrode, beyond the usual shift between those films, 30% of the barriers differed by over 0.25 eV (14% of their mean), and the worst by 2.5 eV, which can reverse the change on switching. So such a difference may come from the face that was found, and not from the film or electrode."], "members": [{"member": "HfO₂", "note": "Its cell has 79 Å², with an electrode strained by up to 6%. The film is reconstructed at both faces, which can move a barrier by several tenths of an eV. It has doubts on a distorted electrode.", "r²SCAN+rVV10": -0.021}, {"member": "Hf₀.₅Zr₀.₅O₂", "note": "Its cell has 79 Å², with an electrode strained by up to 5%. The film is reconstructed at the face that the polarisation points towards, which can move a barrier by several tenths of an eV. It has doubts on a distorted electrode and spin.", "r²SCAN+rVV10": 0.071}, {"member": "ZrO₂", "note": "Its cell has 80 Å², with an electrode strained by up to 5%. The film is reconstructed at the face that the polarisation points towards, which can move a barrier by several tenths of an eV. It has doubts on a distorted electrode and the k-mesh."}]}, {"quantity": "the field along the polarisation, in MV/cm", "methods_and_checks": ["Each is a shorted, periodic stack at 0 K, relaxed in r²SCAN+rVV10 in VASP from one domain, with interfaces that the learned potential PET-MAD proposed. The other methods are single points on that structure. The electrodes are strained onto the film, by amounts and in cells that can differ between members. An alloy is one ordered arrangement. A stack with an electrode of pure Fe, Co or Ni has collinear spin, and any other has no spin, even if it's magnetic. A barrier is the distance from the Fermi level to the film's band edge, extrapolated to its outermost cations along the straight line of the electrostatic potential at its middle's atoms, whose slope is the field. In a polar (001) fluorite that line is fitted with a tail from each face, which falls to 31% a plane, so its field is the one that the middle would have without the faces' distortions. A cubic electrode on a perovskite starts from one registry in both polarities, and otherwise each polarity has its own lowest interfaces. A change in their bonding can outweigh the imperfect screening, and reverse the sign. The barriers' changes on switching also miss our mark. Eight are a mean of 0.7 eV (130%) from measured ones, which is worse than guessing no change. SrRuO₃'s screening length on BaTiO₃ is 2.1 and 3.4 times two measured ones. An electrode twice as thick moved two stacks' changes by 0.05 eV (14 and 10%). Faces of nearly the same energy can have very different barriers, and the search can miss a lower one. Between HfO₂, Hf₀.₅Zr₀.₅O₂ and ZrO₂ on one electrode, beyond the usual shift between those films, 30% of the barriers differed by over 0.25 eV (14% of their mean), and the worst by 2.5 eV, which can reverse the change on switching. So such a difference may come from the face that was found, and not from the film or electrode."], "members": [{"member": "HfO₂", "note": "Its cell has 79 Å², with an electrode strained by up to 6%. The film is reconstructed at both faces, which can move a barrier by several tenths of an eV. It has doubts on a distorted electrode.", "r²SCAN+rVV10": 1.63, "PBEsol": 1.78, "LDA": 1.67, "RPBE": 1.71, "TASK": 1.4}, {"member": "Hf₀.₅Zr₀.₅O₂", "note": "Its cell has 79 Å², with an electrode strained by up to 5%. The film is reconstructed at the face that the polarisation points towards, which can move a barrier by several tenths of an eV. It has doubts on a distorted electrode and spin.", "r²SCAN+rVV10": -4.25, "PBEsol": -3.63, "LDA": -3.38, "RPBE": -3.56, "TASK": -5.2}, {"member": "ZrO₂", "note": "Its cell has 80 Å², with an electrode strained by up to 5%. The film is reconstructed at the face that the polarisation points towards, which can move a barrier by several tenths of an eV. It has doubts on a distorted electrode and the k-mesh."}]}]}